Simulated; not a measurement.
{"formula": "CsHgTe", "space_group": "Immm", "property": "spin–orbit splittings at the band edges", "method": {"name": "r²SCAN with spin–orbit coupling", "program": "dft", "known_error": "In our tests on 11 semiconductors with no atom heavier than tellurium, r²SCAN's split-off energies were typically 5% under the measured ones (in Carrier and Wei, arXiv:cond-mat/0403409), while its gaps are usually too narrow, and its spin splittings have had only one test against measurement (Sakano et al., arXiv:1205.3005)."}, "notes": ["The bands, and so the gap, were made self-consistent with spin–orbit coupling, with no atom moved.", "The crystal has an inversion, which with time reversal keeps every level twofold, so no band's spins are split.", "Coordinates of k are in the reciprocal axes of the conventional cell.", "The remaining notes are on the crystal's structure and ground state.", "Without spin–orbit coupling, a narrow gap in r²SCAN+rVV10 of a compound of Sb, Te, Hg or Tl can be too wide as well as too narrow."], "structure": {"cell": {"a": 4.674, "b": 9.741, "c": 10.523}, "sites": [["Cs", "4g", 0, 0.2195, 0], ["Hg", "4i", 0, 0, 0.3702], ["Te", "4j", 0.5, 0, 0.2147]], "relaxed_in": "r²SCAN+rVV10", "starting_structure": "a calculated one from the Open Quantum Materials Database"}, "values": {"r²SCAN_gap_without_the_coupling_eV": 0.74, "r²SCAN_gap_with_the_coupling_eV": 0.72, "valence_top_at": "near k = (0, 0.03, 0.54)", "conduction_bottom_at": "near k = (0, 0.02, 0.52)", "valence_spin_splitting_meV": 0, "valence_spin_splitting_coefficient_α_eV_Å": 0, "conduction_spin_splitting_meV": 0, "conduction_spin_splitting_coefficient_α_eV_Å": 0}, "ground_state": {"method": "r²SCAN+rVV10", "program": "dft", "energy_above_hull_meV_per_atom": 20, "magnetic_order": "none"}, "notes_on_the_results": {"notes": ["Without the coupling, neither edge is a threefold level that lies clear of the other bands, so no split-off energy is given."]}, "run_times": {"this_property": ["r²SCAN single point, 2 runs (6 atoms): 8 s (45 k-points) and 16 s (160 k-points) on 4 vCPUs (Intel Xeon).", "r²SCAN single point with band energies, 4 runs (6 atoms, 135 k-points): from 19 s (bands at 32 k-points) to 40 s (bands at 118 k-points) on 4 vCPUs (Intel Xeon), summing to 1.8 min.", "r²SCAN+SOC single point with band energies (6 atoms, 81 k-points, with a search for the band edges over many further k-points): 10 s on 16 vCPUs (AMD EPYC).", "Together these used 11 vCPU-minutes."]}}